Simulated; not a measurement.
{"formula": "TiO2", "space_group": "P4_2/mnm", "property": "point defect", "of": {"defect": "interstitial Mg"}, "method": {"name": "r²SCAN supercell at one k-point, searched from several starting structures in PBEsol, corrected for its size, and set against HSE06's band edges, with the energies of the states that are stable or nearly so from a larger supercell of 192 atoms", "program": "VASP 6.6.1, with our DFT code for the band edges and the permittivity, and pydefect 0.10.1 for the correction", "known_error": "This sort of defect wasn't checked systematically, but donors' levels deeper than 0.1 eV were 0.4 eV from measured ones on average, and anion vacancies' 0.6 eV; formation energies were 0.5 eV off for Schottky and Frenkel pairs, nearly all in halides, and a like calculation of neutral oxygen vacancies was 0.8 eV off; those tests had no larger supercell."}, "notes": ["Only its likeliest places were calculated, so a lower one may have been missed. Only the nearest neighbours are listed, so longer bonds may be left out. In such a compound of Ti, HSE06's gap may be too wide as well as too narrow, and the levels' depths err with it. The edges' error also passes into the formation energies of charged states, and of those with a shallow or localised carrier.", "The remaining notes are on the crystal's structure and ground state.", "A real form can lie above another if it is made at high pressure or temperature. DFT can also misrank two forms, as r²SCAN puts rutile above anatase, and hcp Co above bcc.", "The gap in r²SCAN is typically 20 to 30% too narrow, by our tests."], "caution": "Some of these results are doubtful; see the notes after them.", "values": {"host_band_gap_eV": 3.38, "stable_charges": [2, 1, 0], "further_charges_may_be_stable": true, "transition_levels": [{"charges": "+2/+1", "above_valence_band_eV": 3.25, "below_conduction_band_eV": 0.13, "kind": "electron localised at the defect"}, {"charges": "+1/0", "above_valence_band_eV": null, "below_conduction_band_eV": null}], "formation_energy_with_fermi_level_at_valence_band_top_eV": {"+2": -4.31, "+1": -1.06, "0": null}, "formation_energy_with_fermi_level_in_mid_gap_eV": -0.93, "growth_for_these_energies": {"favours_the_defect": "most", "chemical_potentials_from_elements_at_0_K_eV": {"Mg": -2.61}, "in_equilibrium_with": ["solid Ti₈O₁₅ from the Materials Project", "solid Mg₁₁Ti₂₅O₆₀ from the Materials Project"]}, "unpaired_electrons": {"+2": 0, "+1": 1}}, "structure": {"cell": {"a": 4.597, "c": 2.954}, "sites": [["Ti", "2a", 0, 0, 0], ["O", "4f", 0.3046, 0.3046, 0]], "relaxed_in": "r²SCAN", "starting_structure": "a measured one from the Crystallography Open Database"}, "ground_state": {"method": "r²SCAN", "program": "our DFT code", "energy_above_hull_meV_per_atom": 14, "magnetic_order": "none"}, "notes_on_the_results": {"notes": ["Charges from +2 to 0 were calculated, in a supercell of 78 atoms whose images lie 9.7 Å apart. There, at one mean-value k-point, away from Γ, VASP relaxed eight defect structures with PBEsol, and then, with r²SCAN, the best at each charge that the defect held. A relaxation stops, often at its first step in the second functional, once it is predicted to gain under 4 meV more in the first or 8 meV in the second, and that gain is counted. One that runs out of steps may have up to 50 meV left. The size correction (after Kumagai and Oba) uses a static permittivity of over 200.", "Aligned by the mean electrostatic potential, HSE06's valence-band top lies 0.62 eV below r²SCAN's, and its conduction-band bottom 0.57 eV above r²SCAN's, whose gap is 2.19 eV with the supercell's settings. Unless it is said below, a deep level stays put while those edges move, so its depth changes by that edge's shift.", "With r²SCAN, VASP also relaxed the states that are stable or nearly so in a larger supercell, of 192 atoms whose images lie 13.0 Å apart, and corrected them likewise. That changed their energies by +0.02 eV at +2 and +0.01 eV at +1 with the electron trapped. The results include those changes, while the structures and any other state's energy are the first cell's. Counting from the valence-band top, the first cell alone gave (+2/+1) at 3.26 eV; (+1/0) not settled.", "At the level (+2/+1) the electron is localised on a single Ti (one with 6 O neighbours). Its energy is taken from the orbital that it fills, in the distorted cell with that orbital empty, since r²SCAN would spread it out, and moves with the conduction-band bottom from r²SCAN to HSE06. The level (+1/0) isn't given: a further electron may well be held like the one before it, but this method can't show how deeply. It isn't known whether the defect can turn negative.", "At a charge of +2, it has 6 O at 1.87 to 2.06 Å. At a charge of +1 the defect has the localised electron. 58% of its orbital is on one Ti, with 22% in all on two more Ti nearby. The first Ti's 6 bonds to O, of 1.93 to 1.98 Å, lengthen by between 0.00 and 0.08 Å.", "From its element at 0 K, whatever else that would form, it costs 2.61 eV less.", "These further numbers aren't settled. The distortion that traps the electron costs 0.65 eV, so that its light would peak at 2.60 eV.", "These numbers aren't settled, and are only for information. With the Fermi level at the valence-band top, the formation energy came out at 2.32 eV or less at a charge of 0. A bound isn't a run's energy, but that of the next charge with a weakly bound carrier added.", "O₂ is taken as no richer than at 1000 K and 1 bar, and all else is at 0 K. With the Fermi level less than 2.16 eV above the valence-band top its energy is below zero, so it would form until it had pushed the Fermi level back.", "The functionals r²SCAN, HSE06 and DD-RSH-CAM agree that this defect can turn positive (a donor level), and that it is stable at a charge of +2, +1 and 0. A level counts here however deep it is, and needn't dope the crystal. Further charges may be stable in each. The one level that can be compared is (+2/+1): r²SCAN, HSE06 and DD-RSH-CAM put it 96%, 95% and 82% of the way up their gaps, and differ by 14% of the gap. Levels that aren't settled in r²SCAN, HSE06 or DD-RSH-CAM are left out of this comparison, and the functionals may differ more on those. These results aren't independent: each hybrid starts from r²SCAN's structures and spins and tries no other charge, and r²SCAN takes HSE06's band edges.", "The remaining notes are on the crystal's structure and ground state.", "The crystal lies 14 meV per atom above another structure of this formula, a measured one (COD 7206075) in space group I4_1/amd."]}, "run_times": {"this_property": ["Our DFT code, r²SCAN single point (6 atoms, 144 k-points): 5 s on 4 vCPUs (AMD EPYC).", "Our DFT code, HSE06 single point with band energies (6 atoms, 200 k-points, bands at 3 k-points): 17 s on 16 vCPUs (AMD EPYC).", "Our DFT code, r²SCAN single point with band energies (6 atoms, 490 k-points, bands at 4 k-points): 9 s on 4 vCPUs (Intel Xeon).", "Our DFT code, r²SCAN DFPT Γ-point phonons, permittivity and Born charges with their ground state (6 atoms, 216 k-points, further k-points of its own for the field's response): 23 s on 4 vCPUs (AMD EPYC).", "Our DFT code, r²SCAN DFPT Γ-point phonons with their ground state (6 atoms, 882 k-points): 14 s on 16 vCPUs (AMD EPYC).", "pydefect, finite-size charge corrections, 14 runs: 1 to 4 s each on 4 vCPUs (AMD EPYC), summing to 35 s.", "Its runs, timed or not, include those on the perfect crystal, and any on an element, but not those behind its hull of competing phases."]}}